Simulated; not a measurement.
{"formula": "WS2", "space_group": "P6_3/mmc", "property": "point defect", "of": {"defect": "interstitial N"}, "method": {"name": "HSE06 supercell at one k-point, with the atoms relaxed from where r²SCAN+rVV10 left them after a search in PBEsol, and corrected for its size, with r²SCAN+rVV10's changes of energy in a larger supercell of 114 atoms", "program": "VASP 6.6.1, with our DFT code for the band gap and the permittivities, and pydefect 0.10.1 for the correction", "known_error": "This sort of defect wasn't checked systematically, but donors' levels deeper than 0.1 eV were 0.3 eV from measured ones on average, and anion vacancies' 0.5 eV; those tests had no larger supercell and no relaxation in the hybrid. This method failed a later check on impurities of many sorts, though it would have passed without the cases in Ge. It missed 11 of 52 measured levels, and we allowed at most a fifth. With each missed one put at a band edge, it was off by 17% of the gap on average, and a guess of mid-gap by 24%. That leaves out 54 more, which it hadn't settled or hadn't been run for. Of the 33 in hosts other than Ge it missed 2, and was off by 9%, against that guess's 24%."}, "notes": ["Charges from +1 to −3 were calculated, in a supercell of 54 atoms whose images lie 9.5 Å apart. There, at one mean-value k-point, away from Γ, VASP relaxed 21 defect structures with PBEsol, and then, with r²SCAN+rVV10, the best at each charge that the defect held. A relaxation stops, often at its first step in the second functional, once it is predicted to gain under 4 meV more in the first or 8 meV in the second, and that gain is counted. One that runs out of steps may have up to 50 meV left. The size correction (after Kumagai and Oba) uses a static permittivity of 5.4 to 13.3 by axis.", "Each charge's spin was chosen at a k-point that splits degenerate levels, and in PBEsol unless another came close there, so a higher one may be the true one. Only its likeliest places were calculated, so a lower one may have been missed. Only the nearest neighbours are listed, so longer bonds may be left out.", "The remaining notes are on the crystal's structure and ground state.", "The gap in r²SCAN+rVV10 is typically 20 to 30% too narrow, by our tests."], "caution": "Some of these results are doubtful; see the notes after them.", "structure": {"cell": {"a": 3.17, "c": 12.492}, "sites": [["W", "2c", "1/3", "2/3", 0.25], ["S", "4f", "1/3", "2/3", 0.6249]], "relaxed_in": "r²SCAN+rVV10", "starting_structure": "a measured one from the Crystallography Open Database"}, "values": {"host_band_gap_eV": 1.59, "stable_charges": [0, -1], "transition_levels": [{"charges": "0/-1", "above_valence_band_eV": 0.76, "below_conduction_band_eV": 0.82}], "capture_of_a_carrier": {"charge_before": 0, "captures": "electron", "zero_phonon_line_eV": 0.82, "relaxation_energy_eV": 0.12, "mean_phonon_energy_meV": 45, "huang_rhys_factor": 2.7, "classical_barrier_to_nonradiative_capture_eV": 1.05, "emission_peak_if_radiative_eV": 0.7, "emission_width_at_300_K_eV": 0.2}}, "ground_state": {"method": "r²SCAN+rVV10", "program": "our DFT code", "energy_above_hull_meV_per_atom": 0, "magnetic_order": "none"}, "notes_on_the_results": {"notes": ["VASP then relaxed the perfect cell and four of the defect's structures in HSE06, on the same lattice but without dispersion forces. The perfect cell's atoms moved by up to 0.02 Å, which gained 0.14 eV, and the defect's structures were given the same moves beforehand. The valence-band top is the perfect cell's highest level, moved by r²SCAN's step from its k-point to the true top. The gap of 1.59 eV is HSE06's by our DFT code on r²SCAN's structure, plus the 0.01 eV by which relaxing widened it at the cell's k-point. These values leave out spin–orbit coupling, which narrows the ground state's gap by 0.05 eV.", "With r²SCAN+rVV10, VASP also relaxed the states that are stable or nearly so in a larger supercell, of 114 atoms whose images lie 13.8 Å apart, and corrected them likewise. That changed their energies by 0.00 eV at +1, −0.06 eV at 0 and −0.06 eV at −1. HSE06 wasn't run in that cell, and its energies at those charges are given the same changes.", "As the Fermi level rises through the gap, the defect's charge goes from 0 to −1. (0/−1) lies 0.76 eV above the valence-band top and 0.82 eV below the conduction-band bottom. No positive state was found to be stable in the gap (though the crossing (+1/0) lies only 0.19 eV inside the valence band).", "Counting from the valence-band top, the study from r²SCAN+rVV10's energies, in HSE06's gap of 1.58 eV on r²SCAN's structure, has (0/−1) at 0.67 eV.", "At a charge of −1, it has 1 S at 1.67 Å, and one S atom has moved 1.0 Å away from it. At a charge of 0, with one unpaired electron and 57% of the atoms' spin on one S, it has 1 S at 1.65 Å, and one S atom has moved 1.0 Å away from it.", "The defect's own relaxation in HSE06 gained 0.01 eV at +1, 0.00 eV at 0, 0.01 eV at −1 and 0.05 eV at −3.", "At a charge of 0 the defect can capture an electron from the conduction-band bottom, which frees 0.82 eV. The atoms then move, by 1.8 amu^½ Å in mass-weighted distance, and give 0.12 eV to phonons, so the emission peaks at 0.70 eV. By the forces that set off that motion, the phonons' mean energy is 45 meV, and so the Huang–Rhys factor is 2.7. That makes the band 0.17 eV wide at half its height in the cold, and 0.20 eV at 300 K. The two states' parabolas cross 1.0 eV up, which is the classical barrier to capture without light. Any error in HSE06's gap passes into these energies. Stiff modes rule the phonons' mean energy, so the Huang–Rhys factor is a lower bound. In our one test, HSE06 put the emission of C in GaN 0.6 eV too low.", "At a charge of +1 at least one starting structure didn't settle, or rearranged the whole cell, and is left out.", "The functionals r²SCAN+rVV10, HSE06 and DD-RSH-CAM agree that this defect can turn negative (an acceptor level), and that it is stable at a charge of 0 and −1. A level counts here however deep it is, and needn't dope the crystal. The one level that can be compared is (0/−1): r²SCAN+rVV10, HSE06 and DD-RSH-CAM put it 42%, 48% and 51% of the way up their gaps, and differ by 9% of the gap. These results aren't independent: each hybrid starts from r²SCAN+rVV10's structures and spins and tries no other charge, and r²SCAN+rVV10 takes HSE06's band edges.", "Across a series of dopants between the atoms in this crystal, r²SCAN+rVV10, HSE06 and DD-RSH-CAM only partly agree on the trend of the levels that all three give as values. Among 6 dopants, 10 pairs of those levels have the same charges and lie at least 5% of the gap apart in some functional, and all three put 7 of these pairs in the same order. That leaves out any level that one of them doesn't settle, on which they may agree less. On whether a dopant can turn positive, negative, both or neither anywhere in the gap, they agree for 10 of the 11 whose stable charges all three give."]}, "run_times": {"this_property": ["Our DFT code, r²SCAN single point, 2 runs (6 atoms): 5 s (98 k-points) and 5 s (432 k-points) on 4 vCPUs (AMD EPYC).", "Our DFT code, r²SCAN single point with band energies, 4 runs (6 atoms): from 4 s (98 k-points, bands at 7 k-points) to 5 s (98 k-points, bands at 21 k-points) on 4 vCPUs (AMD EPYC), summing to 18 s.", "Our DFT code, HSE06 single point with band energies (6 atoms, 243 k-points, bands at 4 k-points): 33 s on 16 vCPUs (AMD EPYC).", "Our DFT code, r²SCAN DFPT Γ-point phonons, permittivity and Born charges with their ground state (6 atoms, 243 k-points, further k-points of its own for the field's response): 18 s on 16 vCPUs (AMD EPYC).", "pydefect, finite-size charge corrections, 30 runs: 2 to 3 s each on 4 vCPUs (AMD EPYC), summing to 74 s.", "Its runs, timed or not, include those on the perfect crystal, and the semilocal search for the defect's structures."]}}